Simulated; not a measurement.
{"formula": "BiFeTaO6", "space_group": "P4_2nm", "property": "electric field gradients and quadrupole couplings", "method": {"name": "r²SCAN+U (U = 2.5 eV on Fe)", "program": "dft", "known_error": "In our tests on 74 crystals, none a known magnet or with a U, 83 quadrupole couplings lay typically 10% from the measured ones, but small ones can be far off, and in four salts with nearly degenerate d orbitals Fe's Mössbauer splittings were mostly 1.6 to 3 times too large."}, "notes": ["The gradients are for atoms at rest. Vzz is the tensor's principal value of largest size. A coupling is the size of eQVzz/h, for the isotope's tabulated quadrupole moment Q (Stone, IAEA, INDC(NDS)-0833, 2021, and for Bi arXiv:2503.19488). A site's number counts its element's sites in the structure's order. The gradients are calculated with harder PAW data than usual, which can change the gradients at elements other than Bi by about a tenth.", "Spin–orbit coupling is left out, which can move the gradients at and beside Bi and Ta. In our tests it moved some heavy elements' by next to nothing, and Bi's in Bi₂Se₃ by over half.", "The remaining notes are on the crystal's structure and ground state.", "r²SCAN+U can choose the wrong magnetic order, or give one to a crystal that really has none."], "caution": "Some of these results are doubtful; see the notes after them.", "structure": {"cell": {"a": 4.801, "c": 9.684}, "sites": [["Bi", "2a", 0, 0, 0], ["Fe", "2a", 0, 0, 0.3277], ["Ta", "2a", 0, 0, 0.6677], ["O", "4c", 0.1769, 0.1769, 0.4976], ["O", "4c", 0.203, 0.203, 0.8097], ["O", "4c", 0.2055, 0.2055, 0.1755]], "relaxed_in": "r²SCAN+U (U = 2.5 eV on Fe)", "starting_structure": "a calculated one from the Alexandria database"}, "values": {"sites": {"Bi": {"Vzz_1e21_V_per_m2": 12.6, "asymmetry": 0.8, "Vzz_axis": "at right angles to c", "isotope": "209Bi", "quadrupole_coupling_size_MHz": 129, "highest_NQR_line_MHz": 20.3}, "Fe": {"Vzz_1e21_V_per_m2": 2.15, "asymmetry": 0.69}, "Ta": {"Vzz_1e21_V_per_m2": -11.2, "asymmetry": 0.87, "isotope": "181Ta", "quadrupole_coupling_size_MHz": 860, "highest_NQR_line_MHz": 169}, "O1": {"Vzz_1e21_V_per_m2": 8.77, "asymmetry": 0.53, "isotope": "17O", "quadrupole_coupling_size_MHz": 5.43, "highest_NQR_line_MHz": 1.55}, "O2": {"Vzz_1e21_V_per_m2": -5.98, "asymmetry": 0.93, "isotope": "17O", "quadrupole_coupling_size_MHz": 3.7, "highest_NQR_line_MHz": 0.991}, "O3": {"Vzz_1e21_V_per_m2": -6.73, "asymmetry": 0.7, "isotope": "17O", "quadrupole_coupling_size_MHz": 4.16, "highest_NQR_line_MHz": 1.16}}}, "ground_state": {"method": "r²SCAN+U", "program": "dft", "energy_above_hull_meV_per_atom": 107, "magnetic_order": "antiferromagnetic"}, "notes_on_the_results": {"notes": ["By Löwdin's projections, Bi's p orbital along the axis of Vzz holds 0.51 electrons, and the two across it 0.53 each on average. These counts move charge from anions to cations, so they compare only between sites with like neighbours, and to about 0.03 electron. In our tests an imbalance of under 0.2 electron followed the gradient poorly.", "At Fe, Ta, O1, O2 and O3, a coarser mesh of k-points may change the gradient by up to a quarter, or by 0.04 × 10²¹ V/m² where it is small.", "The gradients are those of the magnetic state, whose order, uneven filling of the orbitals or slight distortion can give a site a gradient or an asymmetry that the structure's symmetry forbids. Where it makes a site's atoms differ, the largest is given. Vzz runs from +8.25 to +8.77 at O1 and from −5.98 to −5.67 at O2. An NQR line leaves out the hyperfine field of that order, which would split it.", "Where the asymmetry is near 1, Vzz's sign and axis say little.", "The remaining notes are on the crystal's structure and ground state.", "The electrons with a U may settle in several states, and this is the lowest that a search found in this cell.", "The crystal comes out as a metal with its U, which suits insulators: a U favours moments, and an order of charges or orbitals that would open a gap can be missed."]}, "run_times": {"this_property": ["r²SCAN+U single point with electric field gradients (36 atoms, 224 k-points, spin-polarised, 800 eV cutoff): 3.5 min on 32 vCPUs (AMD EPYC).", "r²SCAN+U single point with electric field gradients (36 atoms, 108 k-points, spin-polarised, 800 eV cutoff): 4.0 min on 16 vCPUs (AMD EPYC).", "r²SCAN+U single point (36 atoms, 192 k-points, spin-polarised): 2.5 min on 16 vCPUs (AMD EPYC).", "Together these used 3.6 vCPU-hours."]}}